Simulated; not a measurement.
{"formula": "CsKCeS3", "space_group": "C2/c", "property": "relaxed structure and formation energy", "method": {"name": "r²SCAN+rVV10", "program": "dft", "known_error": "On compounds with a large volume per atom in our tests, it missed measured formation enthalpies by 0.06 eV per atom and volumes by 1.7% on average. Its competing phases and elements may have used any of our builds. Put on one zero, their energies agreed within 0.13 meV per atom in nine of ten, but about one magnetic run in fifty ended in another state."}, "notes": ["A learned potential took the relaxation's first steps, and DFT finished it. No distortion of lower symmetry was looked for, except any that an order of spins or orbitals brings, so the crystal may be unstable against one.", "The hull is built from a list of measured and predicted phases of these elements, in the same method. Most of those were relaxed by a learned potential and then loosely by DFT, which in a few left the potential's cell as it was.", "A label such as S1 counts that element's sites, in the structure's order.", "The formation energy is relative to bcc Cs, bcc K, fcc Ce and orthorhombic S₈.", "Our list of phases has no other structure of this formula, so none was compared.", "r²SCAN leaves the 4f electron of trivalent Ce at the Fermi level, which can make an insulator a metal. A partly filled 4f shell has several states in r²SCAN, and a calculation can end in one that is up to 0.1 eV per atom above the lowest.", "The gap in r²SCAN+rVV10 is typically 20 to 30% too narrow, by our tests."], "caution": "Some of these results are doubtful; see the notes after them.", "structure": {"cell": {"a": 7.487, "b": 15.294, "c": 7.331, "beta": 103.59}, "sites": [["Cs", "4e", 0, 0.2464, 0.25], ["K", "4e", 0, 0.9209, 0.25], ["Ce", "4e", 0, 0.5567, 0.25], ["S", "4e", 0, 0.7221, 0.25], ["S", "8f", 0.2182, 0.4524, 0.5008]], "relaxed_in": "r²SCAN+rVV10", "before_relaxation": {"source": "a calculated one from the Alexandria database", "space_group": "C2/c", "cell": {"a": 7.67, "b": 15.42, "c": 7.429, "beta": 101.83}, "sites": [["Cs", "4e", 0, 0.2493, 0.25], ["K", "4e", 0, 0.9227, 0.25], ["Ce", "4e", 0, 0.5561, 0.25], ["S", "4e", 0, 0.7213, 0.25], ["S", "8f", 0.2138, 0.456, 0.4988]]}}, "values": {"formation_energy_eV_per_atom": -1.733, "energy_above_hull_meV_per_atom": 94, "cohesive_energy_eV_per_atom": 4.28, "band_gap_eV": 1.3, "gap_is_direct": false, "least_direct_gap_eV": 1.31, "density_g_per_cm3": 3.32, "volume_Å3_per_atom": 34.0, "magnetic_order": "none", "dimensions_of_bonding": 3, "is_polar": false, "nearest_neighbours_Å": {"Ce–S": 2.53, "K–S": 3.04, "Cs–S": 3.7}, "neighbours": {"Cs": "8 S at 3.70 to 3.90 Å [distorted CsS₈ cube]", "K": "5 S (1 at 3.04, 2 at 3.12 and 2 at 3.14 Å) [distorted KS₅ trigonal bipyramid]", "Ce": "5 S (1 at 2.53, 2 at 2.68 and 2 at 2.73 Å) [CeS₅ trigonal bipyramid]", "S1": "1 Ce at 2.53 Å, 1 K at 3.04 Å and 4 Cs (2 at 3.70 and 2 at 3.76 Å)", "S2": "2 Ce at 2.68 and 2.73 Å (97° apart), 2 K at 3.12 and 3.14 Å and 2 Cs at 3.82 and 3.90 Å"}, "lowest_mixture_of_other_formulas": [{"formula": "K2CeS3", "space_group": "C2/m", "share_of_atoms": 0.5, "formation_energy_eV_per_atom": -1.848, "structure_is_from": "Alexandria"}, {"formula": "CsCeS2", "space_group": "P6_3/mmc", "share_of_atoms": 0.333, "formation_energy_eV_per_atom": -2.132, "structure_is_by_analogy": true}, {"formula": "Cs2S2", "space_group": "Pbam", "share_of_atoms": 0.167, "formation_energy_eV_per_atom": -1.16, "structure_is_by_analogy": true}], "energy_above_that_mixture_meV_per_atom": 94}, "notes_on_the_results": {"notes": ["Through its 5 S, Ce shares edges with 2 Ce. That count leaves out Cs and K.", "The Cs₂S₂ in the mixture lies 13 meV per atom below a measured form, which is in space group Immm (COD 1529661).", "No moments survive from a start with parallel spins.", "The band gap is indirect, from a point near k = (0, 0.5, 0) to the zone-boundary point k = (0.5, 0.5, 0). The least direct gap lies at a point near k = (0, 0.5, 0). Here k is in the reciprocal axes of the conventional cell.", "Its Ce comes out tetravalent, with no moment, which is doubtful in a compound without N, O, F or Cl: in our tests Ce was trivalent in all 30 such compounds that had a gap and a measured structure, though most of their formulas ask for that. So the real crystal, if it exists, may have moments on Ce, and then a narrower gap or none, whatever the method's usual error."]}, "run_times": {"relaxation_and_ground_state": ["The learned potential PET-MAD, first guess at the structure, which DFT may not use (12 atoms): 12 s on 4 vCPUs (Intel Xeon).", "r²SCAN+rVV10 single point (12 atoms, 3×3×3 k-mesh, spin-polarised): 21 s on 4 vCPUs (Intel Xeon).", "r²SCAN+rVV10 single point (12 atoms, 96 k-points): 14 s on 16 vCPUs (Intel Xeon).", "r²SCAN+rVV10 relaxation (12 atoms, 3×3×3 k-mesh, 5 steps): 8 s on 16 vCPUs (Intel Xeon).", "r²SCAN+rVV10 single point with band energies, 3 runs (12 atoms, 24 k-points): from 12 s (bands at 43 k-points) to 17 s (bands at 81 k-points) on 16 vCPUs (Intel Xeon), summing to 41 s.", "Together these used 19 vCPU-minutes."]}}